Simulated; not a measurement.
{"formula": "Cs4BeBi2", "space_group": "R-3m", "property": "relaxed structure and formation energy", "method": {"name": "r²SCAN+rVV10", "program": "our DFT code"}, "notes": ["A learned potential took the relaxation's first steps, and DFT finished it. No distortion of lower symmetry was looked for, except any that an order of spins or orbitals brings, so the crystal may be unstable against one.", "The values with spin–orbit coupling rest on a further run, with no atom moved. All the others leave it out. In our tests on six compounds, our DFT code and VASP differed by 0.01 eV per atom on average in the coupling's effect on the formation energy.", "The hull is built from a list of measured and predicted phases of these elements, in the same method. Most of those were relaxed by a learned potential and then loosely by DFT, which in a few left the potential's cell as it was.", "Without spin–orbit coupling, which lowers free atoms of Tl, Pb, Bi and Po, the cohesive energy is too high.", "A label such as Cs1 counts that element's sites, in the structure's order.", "The formation energy is relative to bcc Cs, hcp Be and rhombohedral Bi.", "Our list of phases has no other structure of this formula, so none was compared.", "Without spin–orbit coupling, the gap in r²SCAN+rVV10 of a compound of Pb, Bi or Po can be far wider than the real one, as it is in PbTe and Bi₂Te₃.", "With spin–orbit coupling a gap in r²SCAN+rVV10 is usually too narrow, so it needn't be nearer the real one than the gap without."], "values": {"formation_energy_eV_per_atom": -0.436, "energy_above_hull_meV_per_atom": 45, "cohesive_energy_eV_per_atom": 2.16, "band_gap_eV": 1.01, "gap_is_direct": false, "least_direct_gap_eV": 1.18, "density_g_per_cm3": 4.44, "volume_Å3_per_atom": 51.18, "magnetic_order": "none", "formation_energy_with_spin_orbit_eV_per_atom": -0.424, "band_gap_with_spin_orbit_eV": 0.76, "least_direct_gap_with_spin_orbit_eV": 0.76, "dimensions_of_bonding": 3, "is_polar": false, "nearest_neighbours_Å": {"Be–Bi": 2.34, "Cs–Be": 3.83, "Cs–Bi": 3.84}, "neighbours": {"Cs1": "4 Bi (1 at 3.84 and 3 at 3.98 Å) and 7 Cs (3 at 4.46, 1 at 4.61 and 3 at 4.71 Å)", "Cs2": "3 Be at 3.83 Å, 3 Bi at 4.01 Å and 7 Cs (3 at 4.11, 1 at 4.61 and 3 at 4.71 Å)", "Be": "2 Bi at 2.34 Å (180° apart) and 6 Cs at 3.83 Å", "Bi": "1 Be at 2.34 Å and 7 Cs (1 at 3.84, 3 at 3.98 and 3 at 4.01 Å)"}, "lowest_mixture_of_other_formulas": [{"formula": "Cs2Bi", "space_group": "Pnma", "share_of_atoms": 0.857, "formation_energy_eV_per_atom": -0.561, "structure_is_by_analogy": true}, {"formula": "Be", "share_of_atoms": 0.143}], "energy_above_that_mixture_meV_per_atom": 45}, "structure": {"cell": {"a": 6.458, "c": 29.758}, "sites": [["Cs", "6c", 0, 0, 0.2077], ["Cs", "6c", 0, 0, 0.3625], ["Be", "3a", 0, 0, 0], ["Bi", "6c", 0, 0, 0.0785]], "relaxed_in": "r²SCAN+rVV10", "before_relaxation": {"source": "a calculated one from the Alexandria database", "space_group": "R-3m", "cell": {"a": 6.61, "c": 30.238}, "sites": [["Cs", "6c", 0, 0, 0.2085], ["Cs", "6c", 0, 0, 0.3669], ["Be", "3a", 0, 0, 0], ["Bi", "6c", 0, 0, 0.0787]]}}, "notes_on_the_results": {"notes": ["No moments survive from a start with parallel spins.", "The band gap is indirect, from the zone-boundary point k = (0.5, 0, 0.5) to Γ. The least direct gap lies at Γ. Here k is in the reciprocal axes of the conventional cell."], "on_the_method": {"known_error": "On compounds with a large volume per atom in our tests, it missed measured formation enthalpies by 0.06 eV per atom and volumes by 1.7% on average. Its competing phases and elements may have used any of our builds. Put on one zero, their energies agreed within 0.13 meV per atom in nine of ten, but about one magnetic run in fifty ended in another state."}}, "run_times": {"relaxation_and_ground_state": ["The learned potential PET-MAD, first guess at the structure, which DFT may not use (7 atoms): 13 s on 4 vCPUs (AMD EPYC).", "Our DFT code, r²SCAN+rVV10 single point, 2 runs (7 atoms): 10 s (25 k-points) and 18 s (36 k-points, spin-polarised) on 4 vCPUs (Intel Xeon).", "Our DFT code, r²SCAN+rVV10 relaxation (7 atoms, 49 k-points, 6 steps): 21 s on 4 vCPUs (Intel Xeon).", "Our DFT code, r²SCAN+rVV10 relaxation (7 atoms, 108 k-points, 2 steps): 6 s on 16 vCPUs (Intel Xeon).", "Our DFT code, r²SCAN+rVV10 single point with band energies, 2 runs (7 atoms, 36 k-points): 15 s (bands at 19 k-points) and 22 s (bands at 40 k-points) on 4 vCPUs (Intel Xeon).", "Our DFT code, r²SCAN+rVV10+SOC single point with band energies, 2 runs (7 atoms, 25 k-points): 10 s (bands at 10 k-points) and 11 s (with a search for the band edges over many further k-points) on 16 vCPUs (Intel Xeon).", "Together these used 14 vCPU-minutes."]}}